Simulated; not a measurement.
{"formula": "FeCu2", "space_group": "I4/mmm", "property": "band gap", "method": {"name": "HSE06, without phonons or spin–orbit coupling", "program": "dft", "known_error": "In our tests HSE06 closed several narrow gaps, of up to 0.3 eV, and an optical one of 0.75 eV. A zero can also be false where the real crystal has a lower symmetry."}, "notes": ["The remaining notes are on the crystal's structure and ground state.", "r²SCAN puts the magnetic metals Cr, Fe and Co too low in energy beside many of their compounds, so one that has been made can seem unstable, most of all where that element is among its competing phases.", "r²SCAN can give a metal moments that are too large, or that the real one lacks, and can choose the wrong order."], "values": {"band_gap_eV": 0.0}, "structure": {"cell": {"a": 2.517, "c": 11.052}, "sites": [["Fe", "2a", 0, 0, 0], ["Cu", "4e", 0, 0, 0.3317]], "relaxed_in": "r²SCAN", "starting_structure": "a calculated one from the Alexandria database"}, "ground_state": {"method": "r²SCAN", "program": "dft", "energy_above_hull_meV_per_atom": 100, "band_gap_eV": 0.0, "magnetic_order": "ferromagnetic"}, "notes_on_the_results": {"notes": ["Neither spin has a gap at the Fermi level in HSE06."]}, "run_times": {"this_property": ["HSE06 single point with band energies (3 atoms, 512 k-points, bands at 5 k-points, spin-polarised): 11 s on 16 vCPUs (AMD EPYC).", "HSE06 single point (3 atoms, 512 k-points, spin-polarised): 9 s on 16 vCPUs (AMD EPYC).", "Together these used 5.3 vCPU-minutes."]}}